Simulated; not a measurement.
{"formula": "Ca3MgTe4", "space_group": "P4/mmm", "property": "refractive index and optical absorption", "method": {"name": "r²SCAN+rVV10 by independent particles, moved to HSE06's gap, without excitons, local fields, phonons or spin–orbit coupling", "program": "dft", "known_error": "In our tests on 54 crystals with direct gaps over 1.2 eV, it missed the refractive index measured below the gap by 3% on average, while Abbe numbers were about a quarter too high, and absorption near the edge was often only half the measured."}, "notes": ["If p, d or f levels of Te form a band edge, spin–orbit coupling mixes them, which can brighten a weak or forbidden transition, though not one that parity forbids.", "The onsets share the error of HSE06's gap. In our tests on 150 semiconductors to which it gave 1 to 4 eV, HSE06 missed the measured gap by 0.3 eV on average, and was up to about 1 eV too narrow in ionic ones.", "The remaining notes are on the crystal's structure and ground state.", "The gap in r²SCAN+rVV10 is typically 20 to 30% too narrow, by our tests.", "With spin–orbit coupling a gap in r²SCAN+rVV10 is usually too narrow, so it needn't be nearer the real one than the gap without."], "caution": "Some of these results are doubtful; see the notes after them.", "values": {"refractive_index_at_long_wavelengths": 2.52, "electronic_permittivity": 6.33, "refractive_index_at_589_nm": 2.73, "refractive_index_at_589_nm_by_polarisation": {"across c": 2.73, "along c": 2.72}, "birefringence_at_long_wavelengths": 0.004, "birefringence_at_589_nm": 0.014, "abbe_number": null, "onset_of_direct_absorption_at_1_per_μm_eV": 2.64, "onset_above_band_gap_eV": 0.55, "onset_of_direct_absorption_at_10_per_μm_eV": 3.56, "direct_absorption_at_589_nm_per_μm": 0, "efficiency_of_an_ideal_solar_cell_0.5_μm_thick_by_direct_absorption_percent": 7.6}, "structure": {"cell": {"a": 4.432, "c": 12.46}, "sites": [["Ca", "1a", 0, 0, 0], ["Ca", "2h", 0.5, 0.5, 0.2533], ["Mg", "1b", 0, 0, 0.5], ["Te", "1c", 0.5, 0.5, 0], ["Te", "1d", 0.5, 0.5, 0.5], ["Te", "2g", 0, 0, 0.259]], "relaxed_in": "r²SCAN+rVV10", "starting_structure": "a calculated one from the Alexandria database"}, "ground_state": {"method": "r²SCAN+rVV10", "program": "dft", "energy_above_hull_meV_per_atom": 36, "magnetic_order": "none"}, "notes_on_the_results": {"notes": ["Every transition is moved up by 0.40 eV, which makes the least direct gap 2.24 eV, as in HSE06. The band gap in HSE06 is 2.09 eV, and without phonons nothing is absorbed between the two.", "The transition across r²SCAN+rVV10's least direct gap, at Γ, is weak: its Kane energy 2|p|²/m is 0.06 eV, as a mean over polarisations (0.10 across c and 0.00 along c). That is summed over the 2 transitions within about 0.03 eV of the lowest. The first transition at that point whose mean Kane energy is 1 eV or more lies 0.31 eV higher.", "Direct absorption that is under 1 per μm, but can still matter in a thick piece, begins at the least direct gap of 2.24 eV.", "The polarisations' onsets lie close together: their spread, from where one reaches 1 per μm to where all do, is 0.02 eV.", "Up to 9 eV, the mean ε₂, smoothed by 0.1 eV, has peaks of 10 at 4.2 eV and 12 at 5.5 eV.", "The mean index rises by 0.2166 from 656 to 486 nm, for an Abbe number of 8.0, which doesn't count, since the crystal absorbs at or near those wavelengths.", "Sunlight (AM1.5G) offers 12.7 mA/cm² above the band gap of 2.09 eV, of which a film 500 nm thick on a mirror, with no reflection at its front, absorbs 4.7 by direct transitions. With only the radiative loss of a perfect absorber with that gap, a film's efficiency would be 7.6%.", "Spin–orbit coupling, which is left out, narrows the least direct gap by 0.31 eV, and may move the onsets by as much. The absorption at 589 nm could then be much stronger. A solar cell's efficiency could be far from this one."]}, "run_times": {"this_property": ["HSE06 single point with band energies (8 atoms, 36 k-points, bands at 4 k-points): 13 s on 16 vCPUs (AMD EPYC).", "r²SCAN+rVV10 single point with independent-particle optics (8 atoms, 100 k-points, 50-point k-mesh for the optics, 111 bands, k·p interpolation between the k-points): 68 s on 4 vCPUs (AMD EPYC).", "r²SCAN+rVV10 single point with independent-particle optics (8 atoms, 100 k-points, 1 k-point for the optics, 31 empty bands): 16 s on 4 vCPUs (AMD EPYC).", "Together these used 9.1 vCPU-minutes."]}}